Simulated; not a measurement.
{"formula": "Cs3Cr2O8H", "space_group": "C2/c", "property": "electric field gradients and quadrupole couplings", "method": {"name": "r²SCAN", "program": "dft", "known_error": "In our tests on 74 crystals, 83 quadrupole couplings of various elements lay typically 10% from the measured ones, and within 25% four times in five, though small ones can be far off."}, "notes": ["The gradients are for atoms at rest. Vzz is the tensor's principal value of largest size. A coupling is the size of eQVzz/h, for the isotope's tabulated quadrupole moment Q (Stone, IAEA, INDC(NDS)-0833, 2021). A site's number counts its element's sites in the structure's order.", "Our tests had no ²H. Where water or a CH₃, NH₃ or NH₄ group turns, a measured coupling is an average, and can be far smaller.", "The remaining notes are on the crystal's structure and ground state.", "In a chromate or an alkali metal's vanadate, the gap in r²SCAN can be too wide, as four were by 15 to 23% in our tests."], "caution": "Some of these results are doubtful; see the notes after them.", "values": {"sites": {"Cs1": {"Vzz_1e21_V_per_m2": -5.64, "asymmetry": 0.24, "isotope": "133Cs", "quadrupole_coupling_size_MHz": 0.467, "highest_NQR_line_MHz": 0.1}, "Cs2": {"Vzz_1e21_V_per_m2": 4.05, "asymmetry": 0.27, "isotope": "133Cs", "quadrupole_coupling_size_MHz": 0.336, "highest_NQR_line_MHz": 0.071}, "Cr": {"Vzz_1e21_V_per_m2": 2.21, "asymmetry": 0.03, "isotope": "53Cr", "quadrupole_coupling_size_MHz": 8.01, "highest_NQR_line_MHz": 4.0}, "O1": {"Vzz_1e21_V_per_m2": 5.26, "asymmetry": 0.8, "Vzz_axis": "at 39° to the line to its nearest atom, an H", "isotope": "17O", "quadrupole_coupling_size_MHz": 3.26, "highest_NQR_line_MHz": 0.89}, "O2": {"Vzz_1e21_V_per_m2": 2.91, "asymmetry": 1.0, "isotope": "17O", "quadrupole_coupling_size_MHz": 1.8, "highest_NQR_line_MHz": 0.477}, "O3": {"Vzz_1e21_V_per_m2": -2.85, "asymmetry": 0.95, "Vzz_axis": "at 90° to its shortest bond (to Cr)", "isotope": "17O", "quadrupole_coupling_size_MHz": 1.77, "highest_NQR_line_MHz": 0.471}, "O4": {"Vzz_1e21_V_per_m2": -2.83, "asymmetry": 0.94, "Vzz_axis": "at 90° to its shortest bond (to Cr)", "isotope": "17O", "quadrupole_coupling_size_MHz": 1.75, "highest_NQR_line_MHz": 0.467}, "H": {"Vzz_1e21_V_per_m2": 0.51, "asymmetry": 0.23, "isotope": "2H", "quadrupole_coupling_size_MHz": 0.035, "highest_NQR_line_MHz": 0.029}}}, "structure": {"cell": {"a": 16.165, "b": 6.316, "c": 10.743, "beta": 102.3}, "sites": [["Cs", "4e", 0, 0.2383, 0.25], ["Cs", "8f", 0.1887, 0.2715, 0.6503], ["Cr", "8f", 0.1151, 0.222, 0.9643], ["O", "8f", 0.0097, 0.1649, 0.9482], ["O", "8f", 0.1273, 0.4441, 0.8947], ["O", "8f", 0.1564, 0.2358, 0.1159], ["O", "8f", 0.1577, 0.0287, 0.9004], ["H", "4a", 0, 0, 0]], "relaxed_in": "r²SCAN", "starting_structure": "a calculated one from the Open Quantum Materials Database"}, "ground_state": {"method": "r²SCAN", "program": "dft", "energy_above_hull_meV_per_atom": 3, "magnetic_order": "none"}, "notes_on_the_results": {"notes": ["By Löwdin's projections, O1's p orbital along the axis of Vzz holds 1.51 electrons, and the two across it 1.66 each on average; O2's p orbital along the axis of Vzz holds 1.48 electrons, and the two across it 1.59 each on average; O3's p orbital along the axis of Vzz holds 1.62 electrons, and the two across it 1.53 each on average. These counts move charge from anions to cations, so they compare only between sites with like neighbours, and to about 0.03 electron. In our tests an imbalance of under 0.2 electron followed the gradient poorly.", "Where the asymmetry is near 1, Vzz's sign and axis say little."]}, "run_times": {"this_property": ["r²SCAN single point with electric field gradients (28 atoms, 72 k-points): 19 s on 16 vCPUs (Intel Xeon).", "r²SCAN single point (28 atoms, 72 k-points): 27 s on 16 vCPUs (Intel Xeon).", "Together these used 12 vCPU-minutes."]}}